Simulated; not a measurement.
{"formula": "GdMoO4F", "space_group": "P2_1/c", "property": "magnetic ground state among collinear orders", "method": {"name": "r²SCAN", "program": "dft", "known_error": "On compounds whose moments are Gd's in our tests, it told rightly whether a magnet has a net moment or is an antiferromagnet in 74 of 88, and gave a net moment to 14 of the 68 antiferromagnets. Its competing phases and elements may have used one too. Put on one zero, their energies agreed within 0.13 meV per atom in nine of ten, but about one magnetic run in fifty ended in another state."}, "notes": ["The moments are spins alone, and a site's is that within a sphere whose radius is about 0.4 of its atom's shortest bond.", "In a wide-gap oxide of Ti, V, Nb, Ta, Mo or W, the gap in r²SCAN is typically 0 to 15% below the measured edge of absorption, by our tests."], "caution": "Some of these results are doubtful; see the notes after them.", "structure": {"cell": {"a": 5.257, "b": 12.41, "c": 6.74, "beta": 112.95}, "sites": [["Gd", "4e", 0.1385, 0.0527, 0.2993], ["Mo", "4e", 0.4223, 0.1428, 0.8701], ["O", "4e", 0.1953, 0.0661, 0.9606], ["O", "4e", 0.2665, 0.6535, 0.4106], ["O", "4e", 0.308, 0.2257, 0.2927], ["O", "4e", 0.4939, 0.0695, 0.6658], ["F", "4e", 0.0459, 0.5991, 0.9616]], "relaxed_in": "r²SCAN", "starting_structure": "a calculated one from the Materials Project"}, "values": {"magnetic_order": "antiferromagnetic", "kind_of_order_is_decided_in_this_method": false, "net_moment_μB_per_formula_unit": 0.0, "site_moments_μB": {"Gd": [6.85, -6.85]}, "list_of_orders": [{"order": "spins opposed in none of the Gd–Gd pairs at 3.77 Å, all at 3.94 Å and half at 5.94 Å", "energy_meV_per_magnetic_atom": -0.2}, {"order": "spins opposed in none of the Gd–Gd pairs at 3.77 Å, half at 3.94 Å and none at 5.94 Å", "energy_meV_per_magnetic_atom": -0.2}, {"order": "spins opposed in none of the Gd–Gd pairs at 3.77 Å, half at 3.94 Å and all at 5.94 Å", "energy_meV_per_magnetic_atom": -0.2}, {"order": "the ground state's order (spins opposed in all of the Gd–Gd pairs at 3.77 Å, all at 3.94 Å and none at 5.94 Å)", "energy_meV_per_magnetic_atom": -0.2}, {"order": "parallel spins", "energy_meV_per_magnetic_atom": 0}]}, "ground_state": {"method": "r²SCAN", "program": "dft", "energy_above_hull_meV_per_atom": 0}, "notes_on_the_results": {"notes": ["By their coarse meshes of k-points, the list's energies can be several meV off.", "The lowest orders that were compared lie within 1 meV per magnetic atom of each other, so in this method the crystal would order only below about 10 K, if at all, unless other pairs of spins couple more strongly.", "The magnetic order is undecided, since the lowest states are too close to rank with confidence. One of them has a net moment of 3.5 μB per formula unit, and the values are for another. Spins are opposed in all of the Gd–Gd pairs at 3.77 Å and in all at 3.94 Å. The spins form alternating (011) layers, 2.2 to 3.3 Å apart.", "This is the lowest state found from 14 collinear starts. The list's distances and energies, per Gd, are from rougher runs with fewer k-points, on the structure relaxed from parallel spins. With the full k-points, and relaxed only where that promised a gain, this state lies 0.2 meV per Gd below parallel spins. Relaxing this order promised next to no gain, so its structure is the one to which the parallel start relaxed. The list leaves out further states, from −0.1 up."]}}